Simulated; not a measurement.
{"material": "Pmmn CuTe(001) on Im-3m Fe(110)", "family": "joints between two conductors", "design": {"substrate": "Fe", "film": "CuTe", "fit": 1}, "method": "One abrupt interface between two stoichiometric slabs in vacuum, at 0 K, with the film strained to the substrate. Indices are on the axes of each space group's standard setting. Each crystal was relaxed beforehand in r²SCAN+rVV10 in VASP. The learned potential PET-MAD ranked its faces and endings, and with D3 chose the arrangement, and but for magnetic metals and some other magnets set the film's thinning and inner displacements and each slab's far face, which DFT holds as they are. r²SCAN+rVV10 in our DFT code (PAW, 480 eV, dipole correction) relaxed up to 6 Å on each side of the interface, and the same atoms of each slab alone, for up to three pairs of endings. The values are those of the pair with the highest work of separation less the cost of its two cuts, which is the potential's less what the bare slabs gain in DFT.", "check_against_measurements": {"summary": "The works were compared with published values for 30 pairs. The 6 pairs of solid elements, whose values rest on estimated surface energies, were 0.27 J/m² off (root mean square), but the 24 of a metal on a carbide, nitride or boride, mostly measured as liquid drops and then raised by 28% (the median by which the solid metals' calculated surface energies exceed their liquids' measured surface tensions), were 1.3 J/m² too high on average, and their differences hardly beat predicting none (1.15 against 1.26 J/m²). The work functions of 41 faces, nearly all of elements, were 0.31 eV off, and 0.11 eV too low on average. Works between other compounds, and the distance, are unchecked. About a fifth of the library was added after this comparison: most of its magnets, ordered alloys and semimetals, every crystal of over 24 atoms, and those with Pr, Nd or a noble gas.", "properties": {"work of separation": {"bar": "missed, with an error in a change of 1.18 J/m², against a bar of 0.45 and 1.44 for predicting no change", "least_change_taken_as_resolved": "1.45 J/m²"}, "contact potential": {"bar": "missed, with an error in a change of 0.41 eV, against a bar of 0.30 and 0.82 for predicting no change", "least_change_taken_as_resolved": "0.45 eV"}}}, "warnings": ["Nothing tests how far the two crystals would react in time, or whether this interface could be grown. Other faces, endings or oxygen contents can give very different values."], "substrate": {"formula": "Fe", "space_group": "Im-3m", "lattice_lengths_A": [2.855, 2.855, 2.855], "face": "(110)", "cells_in_the_ending": 1, "outer_planes_before_relaxing": "Fe, Fe at 2.0 Å", "bare_work_function_eV": 5.02}, "film": {"formula": "CuTe", "space_group": "Pmmn", "lattice_lengths_A": [3.195, 3.984, 7.101], "face": "(001)", "cells_in_the_ending": 1, "outer_planes_before_relaxing": "Te, Cu at 1.7 Å, Cu at 2.2 Å", "on_the_relaxed_bare_face": "each element's outermost atom lies at a depth of 0.0 Å for Te and 1.7 Å for Cu", "note": "The lattice lengths are the unstrained crystal's, and the bare levels the strained film's.", "bare_work_function_eV": 4.6}, "fit": "6 cells of CuTe(001) on 13 of Fe(110), with [2-10] along [1-1-5], in 74.9 Å² and 126 atoms; the film is strained by +0.1% and −2.0% in the plane and +0.9% along its normal", "values": {"work_of_separation_J_per_m2": 1.51, "shortest_distance_across_A": 2.51, "contact_potential_eV": -0.42}, "standard_errors": {}, "definitions": {"work_of_separation_J_per_m2": "The energy to part the interface into two relaxed slabs, with the film still strained.", "shortest_distance_across_A": "The shortest distance between an atom of the substrate and one of the film.", "contact_potential_eV": "The film's work function less the substrate's, on the bare faces that join."}, "search": ["the learned potential PET-MAD, with D3's dispersion, relaxed 32 placings, and has a work of separation of 2.17 J/m² for this one", "CuTe ends, before relaxing and in one cell of its face, in Te, Cu at 1.7 Å, Cu at 2.2 Å", "the potential has no spin, and was given Cr in place of Fe", "in the search, ferromagnetic Fe kept its bulk's structure throughout"], "other_endings": [], "bonding": "shortest distance across 2.51 Å (Te–Fe, the film's atom first); contacts within 1.17 times their covalent radii and 0.7 Å of both atoms' shortest: Te–Fe 20.0 per nm² at 2.51–3.10 Å", "structure": {"cell_A": [[-5.769, -4.662, 0.0], [7.417, -6.993, 0.0], [0.0, 0.0, 38.4]], "symbols": "Fe Fe Fe Fe Fe Fe Fe Fe Fe Fe Fe Fe Fe Fe Fe Fe Fe Fe Fe Fe Fe Fe Fe Fe Fe Fe Fe Fe Fe Fe Fe Fe Fe Fe Fe Fe Fe Fe Fe Fe Fe Fe Fe Fe Fe Fe Fe Fe Fe Fe Fe Fe Fe Fe Fe Fe Fe Fe Fe Fe Fe Fe Fe Fe Fe Fe Fe Fe Fe Fe Fe Fe Fe Fe Fe Fe Fe Fe Te Cu Cu Te Te Cu Cu Te Te Cu Cu Te Te Cu Cu Te Te Cu Cu Te Te Cu Cu Te Te Cu Cu Te Te Cu Cu Te Te Cu Cu Te Te Cu Cu Te Te Cu Cu Te Te Cu Cu Te", "substrate_atoms": 78, "positions_from_the_learned_potential_A": [[-1.65, -5.83, 7.57], [-2.47, -6.99, 9.59], [-1.65, -5.83, 11.61], [-2.47, -6.99, 13.63], [-1.65, -5.83, 15.65], [-2.47, -6.99, 17.67], [-2.47, -3.5, 7.57], [-3.3, -4.66, 9.59], [-2.47, -3.5, 11.61], [-3.3, -4.66, 13.63], [-2.47, -3.5, 15.65], [-3.3, -4.66, 17.67], [1.65, -8.16, 7.57], [0.82, -9.32, 9.59], [1.65, -8.16, 11.61], [0.82, -9.32, 13.63], [1.65, -8.16, 15.65], [0.82, -9.32, 17.67], [0.82, -5.83, 7.57], [0.0, -6.99, 9.59], [0.82, -5.83, 11.61], [0.0, -6.99, 13.63], [0.82, -5.83, 15.65], [0.0, -6.99, 17.67], [-0.0, -3.5, 7.57], [-0.82, -4.66, 9.59], [0.0, -3.5, 11.61], [-0.82, -4.66, 13.63], [0.0, -3.5, 15.65], [-0.82, -4.66, 17.67], [-0.82, -1.17, 7.57], [-1.65, -2.33, 9.59], [-0.82, -1.17, 11.61], [-1.65, -2.33, 13.63], [-0.82, -1.17, 15.65], [-1.65, -2.33, 17.67], [4.12, -8.16, 7.57], [3.3, -9.32, 9.59], [4.12, -8.16, 11.61], [3.3, -9.32, 13.63], [4.12, -8.16, 15.65], [3.3, -9.32, 17.67], [3.3, -5.83, 7.57], [2.47, -6.99, 9.59], [3.3, -5.83, 11.61], [2.47, -6.99, 13.63], [3.3, -5.83, 15.65], [2.47, -6.99, 17.67], [2.47, -3.5, 7.57], [1.65, -4.66, 9.59], [2.47, -3.5, 11.61], [1.65, -4.66, 13.63], [2.47, -3.5, 15.65], [1.65, -4.66, 17.67], [-4.12, -5.83, 7.57], [0.82, -2.33, 9.59], [-4.12, -5.83, 11.61], [0.82, -2.33, 13.63], [-4.12, -5.83, 15.65], [0.82, -2.33, 17.67], [2.47, -10.49, 7.57], [0.0, 0.0, 9.59], [2.47, -10.49, 11.61], [0.0, 0.0, 13.63], [2.47, -10.49, 15.65], [0.0, 0.0, 17.67], [5.77, -5.83, 7.57], [4.94, -6.99, 9.59], [5.77, -5.83, 11.61], [4.94, -6.99, 13.63], [5.77, -5.83, 15.65], [4.94, -6.99, 17.67], [-0.82, -8.16, 7.57], [4.12, -4.66, 9.59], [-0.82, -8.16, 11.61], [4.12, -4.66, 13.63], [-0.82, -8.16, 15.65], [4.12, -4.66, 17.67], [3.83, -4.64, 30.83], [4.11, -6.58, 29.14], [2.26, -4.83, 28.63], [2.53, -6.77, 26.95], [3.84, -4.64, 23.9], [4.14, -6.57, 22.22], [2.27, -4.84, 21.77], [2.52, -6.83, 20.15], [0.67, -5.02, 30.83], [0.95, -6.97, 29.14], [-0.9, -5.21, 28.63], [-0.63, -7.16, 26.95], [0.66, -5.0, 23.88], [0.96, -6.97, 22.26], [-0.94, -5.22, 21.78], [-0.71, -7.09, 20.06], [1.22, -8.91, 30.83], [1.5, -10.85, 29.14], [-0.35, -9.1, 28.63], [5.68, -6.38, 26.95], [1.24, -8.95, 23.84], [1.51, -10.86, 22.15], [-0.39, -9.05, 21.75], [5.74, -6.2, 19.91], [0.12, -1.14, 30.83], [0.4, -3.08, 29.14], [-1.45, -1.33, 28.63], [-1.18, -3.27, 26.95], [0.13, -1.12, 23.84], [0.39, -3.08, 22.2], [-1.48, -1.3, 21.7], [-1.15, -3.27, 19.99], [4.38, -8.52, 30.83], [-2.76, -3.47, 29.14], [2.81, -8.71, 28.63], [-4.34, -3.66, 26.95], [4.43, -8.52, 23.89], [-2.71, -3.48, 22.22], [2.89, -8.77, 21.76], [-4.29, -3.75, 19.92], [-2.49, -5.41, 30.83], [-2.21, -7.36, 29.14], [-4.06, -5.6, 28.63], [1.98, -2.88, 26.95], [-2.52, -5.4, 23.91], [-2.27, -7.36, 22.27], [-4.03, -5.64, 21.72], [1.99, -3.03, 19.9]], "relaxed_positions_A": [[-1.65, -5.83, 7.57], [-2.47, -6.99, 9.59], [-1.65, -5.83, 11.61], [-2.47, -7.0, 13.63], [-1.65, -5.84, 15.66], [-2.44, -6.99, 17.69], [-2.47, -3.5, 7.57], [-3.3, -4.66, 9.59], [-2.47, -3.5, 11.61], [-3.3, -4.67, 13.63], [-2.48, -3.51, 15.64], [-3.32, -4.67, 17.68], [1.65, -8.16, 7.57], [0.82, -9.32, 9.59], [1.65, -8.16, 11.61], [0.82, -9.33, 13.62], [1.64, -8.18, 15.62], [0.85, -9.3, 17.71], [0.82, -5.83, 7.57], [0.0, -6.99, 9.59], [0.82, -5.83, 11.61], [-0.0, -6.99, 13.62], [0.83, -5.82, 15.62], [0.04, -6.97, 17.59], [0.0, -3.5, 7.57], [-0.82, -4.66, 9.59], [0.0, -3.5, 11.61], [-0.83, -4.66, 13.63], [0.01, -3.51, 15.65], [-0.84, -4.7, 17.68], [-0.82, -1.17, 7.57], [-1.65, -2.33, 9.59], [-0.82, -1.17, 11.61], [-1.64, -2.34, 13.62], [-0.82, -1.17, 15.64], [-1.64, -2.33, 17.6], [4.12, -8.16, 7.57], [3.3, -9.32, 9.59], [4.12, -8.16, 11.61], [3.29, -9.33, 13.62], [4.12, -8.17, 15.6], [3.32, -9.28, 17.65], [3.3, -5.83, 7.57], [2.47, -6.99, 9.59], [3.3, -5.83, 11.61], [2.47, -6.99, 13.62], [3.31, -5.82, 15.63], [2.47, -7.02, 17.54], [2.47, -3.5, 7.57], [1.65, -4.66, 9.59], [2.47, -3.5, 11.61], [1.65, -4.66, 13.63], [2.48, -3.5, 15.68], [1.66, -4.71, 17.72], [-4.12, -5.83, 7.57], [0.82, -2.33, 9.59], [-4.12, -5.83, 11.61], [0.83, -2.33, 13.63], [-4.12, -5.84, 15.66], [0.82, -2.35, 17.67], [2.47, -10.49, 7.57], [0.0, 0.0, 9.59], [2.47, -10.49, 11.61], [0.0, -0.0, 13.63], [2.47, -10.5, 15.66], [-0.03, -0.01, 17.7], [5.77, -5.83, 7.57], [4.94, -6.99, 9.59], [5.77, -5.83, 11.61], [4.95, -6.99, 13.62], [5.77, -5.83, 15.66], [4.89, -7.07, 17.59], [-0.82, -8.16, 7.57], [4.12, -4.66, 9.59], [-0.82, -8.16, 11.61], [4.12, -4.66, 13.62], [-0.82, -8.17, 15.66], [4.15, -4.68, 17.74], [3.84, -4.63, 30.97], [4.12, -6.57, 29.28], [2.26, -4.82, 28.77], [2.53, -6.76, 27.09], [3.85, -4.63, 23.89], [4.13, -6.56, 22.23], [2.29, -4.82, 21.75], [2.52, -6.77, 20.04], [0.68, -5.02, 30.97], [0.96, -6.96, 29.28], [-0.89, -5.21, 28.77], [-0.63, -7.15, 27.09], [0.68, -5.01, 23.87], [0.94, -6.95, 22.23], [-0.92, -5.17, 21.76], [-0.67, -7.09, 20.03], [1.23, -8.91, 30.97], [1.51, -10.85, 29.28], [-0.35, -9.1, 28.77], [5.69, -6.38, 27.09], [1.23, -8.9, 23.85], [1.47, -10.84, 22.2], [-0.39, -9.07, 21.73], [5.7, -6.27, 19.91], [0.13, -1.14, 30.97], [0.41, -3.08, 29.28], [-1.44, -1.32, 28.77], [-1.18, -3.27, 27.09], [0.12, -1.1, 23.86], [0.41, -3.05, 22.25], [-1.48, -1.29, 21.71], [-1.14, -3.22, 20.0], [4.39, -8.52, 30.97], [-2.75, -3.47, 29.28], [2.81, -8.71, 28.77], [-4.34, -3.66, 27.09], [4.39, -8.49, 23.87], [-2.75, -3.45, 22.24], [2.84, -8.72, 21.73], [-4.33, -3.68, 19.96], [-2.48, -5.41, 30.97], [-2.2, -7.35, 29.28], [-4.05, -5.6, 28.77], [1.98, -2.88, 27.09], [-2.51, -5.38, 23.9], [-2.22, -7.32, 22.29], [-4.05, -5.59, 21.73], [2.0, -2.93, 19.98]], "largest_force_eV_per_A": 0.053}, "run_times": ["structure search with the learned potential PET-MAD and D3 (126 atoms): 102 s on 16 vCPUs (AMD EPYC).", "r²SCAN+rVV10 relaxation of a slab in our DFT code, 3 runs (48 to 126 atoms): 50 to 2,076 s each on 16 vCPUs (AMD EPYC, Intel Xeon).", "r²SCAN+rVV10 single point of a slab in our DFT code (126 atoms): 510 s on 60 vCPUs (AMD EPYC).", "r²SCAN+rVV10 single point of a slab in our DFT code, 2 runs (48 to 78 atoms): 42 to 88 s each on 16 vCPUs (AMD EPYC, Intel Xeon)."]}